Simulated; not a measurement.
{"formula": "NaAg4F7", "space_group": "P1", "property": "magnetic ordering temperature, exchange couplings and magnons", "method": {"name": "r²SCAN fit to collinear orders' energies, with a classical Monte Carlo", "program": "The DFT code and UppASD 6.0.2", "known_error": "Our tests had too few crystals with such spins to give its error."}, "notes": ["The couplings are from the energies of collinear orders, with the relaxed crystal held. 25 runs were made, in cells of up to 24 atoms. The k-meshes have 56 to 135 points.", "The magnons are from linear spin-wave theory without anisotropy.", "The Curie–Weiss temperature is much rougher than an ordering temperature, and can have the wrong sign where couplings compete.", "A coupling's neighbours are the number of such pairs that an atom of its first site has, on average.", "With the same couplings, quantum spins S would have mean-field and Curie–Weiss temperatures (S + 1)/S times as large as these classical ones.", "An element's sites are numbered as they come in the structure.", "The remaining notes are on the crystal's structure and ground state.", "r²SCAN can choose the wrong magnetic order, or give one to a crystal that really has none."], "caution": "Some of these results are doubtful; see the notes after them.", "values": {"neel_temperature_K": 17, "mean_field_temperature_K": 157, "curie_weiss_temperature_K": -161, "model_keeps_the_order": true, "magnon_bandwidth_meV": 49, "fastest_magnon_speed_km_per_s": 20, "slowest_magnon_speed_km_per_s": 4.4, "mean_spins_with_what_they_induce_μB": {"Ag1": 1.0, "Ag4": 1.0}, "chief_couplings": [{"pair": "Ag1–Ag1", "distance_Å": 3.3, "neighbours": 2, "spins": "opposed", "J_meV": -0.34}, {"pair": "Ag1–Ag1", "distance_Å": 5.64, "neighbours": 2, "spins": "parallel", "J_meV": -0.9}, {"pair": "Ag1–Ag1", "distance_Å": 6.02, "neighbours": 2, "spins": "opposed", "J_meV": -2.3}, {"pair": "Ag4–Ag4", "distance_Å": 3.3, "neighbours": 2, "spins": "opposed", "J_meV": -0.14}, {"pair": "Ag4–Ag4", "distance_Å": 6.02, "neighbours": 2, "spins": "opposed", "J_meV": -0.8}, {"pair": "Ag1–Ag4", "distance_Å": 3.89, "neighbours": 1, "spins": "opposed", "J_meV": -36.6}, {"pair": "Ag1–Ag4", "distance_Å": 5.08, "neighbours": 1, "spins": "parallel", "J_meV": 0.27}, {"pair": "Ag1–Ag4", "distance_Å": 5.97, "neighbours": 1, "spins": "opposed", "J_meV": -0.18}, {"pair": "Ag1–Ag4", "distance_Å": 6.12, "neighbours": 1, "spins": "opposed", "J_meV": -0.14}, {"pair": "Ag1–Ag4", "distance_Å": 6.26, "neighbours": 1, "spins": "parallel", "J_meV": 0.12}, {"pair": "Ag1–Ag4", "distance_Å": 6.62, "neighbours": 1, "spins": "parallel", "J_meV": 0.08}, {"pair": "Ag1–Ag4", "distance_Å": 6.77, "neighbours": 1, "spins": "opposed", "J_meV": -0.6}, {"pair": "Ag1–Ag4", "distance_Å": 7.09, "neighbours": 1, "spins": "parallel", "J_meV": -0.1}]}, "structure": {"cell": {"a": 3.297, "b": 5.636, "c": 9.551, "alpha": 105.62, "beta": 92.38, "gamma": 99.84}, "sites": [["Na", "1a", 0, 0, 0], ["Ag", "1a", -0.1182, 0.7722, 0.5822], ["Ag", "1a", 0.2146, 0.3802, 0.7758], ["Ag", "1a", 0.5242, 0.1667, 0.3782], ["Ag", "1a", 0.7597, 0.5506, 0.1582], ["F", "1a", -0.166, 0.7084, 0.7889], ["F", "1a", 0.0767, 0.2948, 0.2211], ["F", "1a", 0.1706, 0.4575, 0.5283], ["F", "1a", 0.4435, 0.8052, 0.0954], ["F", "1a", 0.5801, 0.268, 0.957], ["F", "1a", 0.5854, 0.0835, 0.6292], ["F", "1a", 0.92, 0.8167, 0.3674]], "relaxed_in": "r²SCAN", "starting_structure": "a calculated one from the Alexandria database"}, "ground_state": {"method": "r²SCAN", "program": "dft", "energy_above_hull_meV_per_atom": 2, "magnetic_order": "antiferromagnetic"}, "notes_on_the_results": {"notes": ["They are fitted to E = −Σ J e·e over pairs of unit vectors, so a positive J favours parallel spins. There are 14 couplings, out to 7.1 Å, which take in those of longer bonds. Of the couplings, 1 is too small to tell from none, and taken as none. The fit has no separate term for 7 bonds within that reach, the shortest at 5.11 Å, so their couplings are either missing or taken in by others. The model lacks a coupling between spins two steps apart along a row of neighbours, at 6.6 Å, which no order in a merely doubled cell can show. The fit misses the energies by 0.05 meV per spin, where those energies span 41 meV per spin. Divalent silver is like divalent copper, for which KCuF₃ came out over four times too warm, and it has hardly been tested here.", "All of one atom's couplings add up to: Ag1 +41.3, Ag4 +39.8 meV. In such a sum each counts as positive where it favours this order. In the model, parallel spins lie 41 meV per spin above this order, with the structure held.", "In the model this order is stable against every small turn, so no spiral, canting or other order lies lower. But the coupling that the model lacks, two steps along a row, can turn such an order into a spiral, and usually lowers the ordering temperature. So a spiral isn't ruled out for the crystal.", "The remaining notes are on the crystal's structure and ground state.", "The crystal's relaxation moved far from the starting structure.", "Without a U, the gap in r²SCAN of a compound with moments on an open d shell can be several times too narrow."]}, "run_times": {"this_property": ["r²SCAN single point, 25 runs (spin-polarised): from 14 s (12 atoms, 135 k-points) to 79 s (24 atoms, 75 k-points) on 16 vCPUs, summing to 20 min.", "UppASD, classical Heisenberg Monte Carlo temperature scan with the model's ground state and spin waves (4 spins and 26 couplings per cell, supercells of some thousands of spins): 20 s on 16 vCPUs (AMD EPYC).", "Together these used 5.4 vCPU-hours."]}}